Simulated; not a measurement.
{"formula": "ScMgIrPt", "space_group": "P4mm", "property": "orbital make-up of the electronic states", "method": {"name": "r²SCAN, with Löwdin's projections of the states", "program": "our DFT code", "known_error": "In our tests on 61 crystals, our DFT code and VASP agreed within 0.05 eV on a centre and 1 point on a share nine times in ten, but another choice of orbitals often changes a share by 10 to 60% of itself, and typically moves a centre by 0.1 eV, or by 0.3 for an early metal's d and 0.7 for a metal's p."}, "notes": ["Our DFT code projects the states on free atoms' orbitals, made orthogonal by Löwdin's method, and our own script averages over energy, so counts and shares are approximate.", "A shell's centre is the mean energy of the middle 80% of its filled states, over all its element's atoms, and its marks are the means around their 10% and 90% points. Its count includes its share of the bonds, so a formally empty shell has one too.", "Energies are from the Fermi level, and states are counted down to −12 eV, or −17 for Sc 3d. A shell may have gaps between its marks, so its centre is a mean and needn't be a level. Weight in a distant band can pull a mark far out, and the centre too.", "Densities of states are of both spins, and are converged to about 5%, except beside narrow peaks and in dips. Those at the Fermi level are averaged over about 0.1 eV, so beside a steep edge they take in its tail.", "The d shell of Sc is wide enough to take in part of the neighbours' states, so its weight in the filled states and at the Fermi level can be too high.", "These states are calculated without spin–orbit coupling, which would split Ir 5d and Pt 5d."], "caution": "Some of these results are doubtful; see the notes after them.", "values": {"filled_shells": {"Sc 3d": {"electrons_per_atom": 1.9, "centre_eV": -2.89, "lower_mark_eV": -4.9, "upper_mark_eV": -0.7}, "Ir 5d": {"electrons_per_atom": 8.3, "centre_eV": -2.68, "lower_mark_eV": -4.3, "upper_mark_eV": -1.5}, "Pt 5d": {"electrons_per_atom": 9.2, "centre_eV": -3.58, "lower_mark_eV": -4.9, "upper_mark_eV": -1.9}}, "states_at_the_fermi_level_per_eV_per_atom": 0.2, "mean_states_per_eV_per_atom_in_ranges_from_the_fermi_level": {"−1.5 to 0 eV": 0.4, "−0.3 to 0 eV": 0.22, "0 to 0.3 eV": 0.17, "0 to 1.5 eV": 0.38}, "shares_at_the_fermi_level_percent": {"Sc 3d": 26, "Ir 5d": 18, "Pt 5d": 11, "the rest": 45}, "states_at_the_fermi_level_per_eV_per_atom_of_its_element": {"Sc 3d": 0.21, "Ir 5d": 0.15, "Pt 5d": 0.087}}, "structure": {"cell": {"a": 3.227, "c": 6.165}, "sites": [["Sc", "1a", 0, 0, 0], ["Mg", "1a", 0, 0, 0.4908], ["Ir", "1b", 0.5, 0.5, 0.2469], ["Pt", "1b", 0.5, 0.5, 0.7382]], "relaxed_in": "r²SCAN", "starting_structure": "a calculated one from the Open Quantum Materials Database"}, "ground_state": {"method": "r²SCAN", "program": "our DFT code", "energy_above_hull_meV_per_atom": 31, "magnetic_order": "none"}, "notes_on_the_results": {"notes": ["Within 1.5 eV of the Fermi level the density of states, per eV and atom and averaged over about 0.1 eV, is highest (1.02) at the lower end of that range. Within 1.5 eV of the Fermi level it is lowest (0.16) at +0.15 eV.", "The rest of the states lies in shells that aren't named, such as most elements' outer s, or in no orbital, as between the atoms. At the Fermi level it is so large that the named shells are a poor description. Most metals' empty p shells aren't projected on, so their neighbours' counts and shares take in part of that weight."]}, "run_times": {"this_property": ["Our DFT code, r²SCAN single point with density of states (4 atoms, 726 k-points, 4,400-point k-mesh for the density of states): 25 s on 4 vCPUs (AMD EPYC)."]}}